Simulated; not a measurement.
{"fragment": "AlH3(N(CH3)3)", "formula": "AlC3H12N", "covered_by": "iPr-amd*, 1 in the cell, or 0.5 a nm²", "abbreviations": {"iPr-amd": "N,N'-diisopropylacetamidinate, C8H17N2"}, "face": "θ-CuAl₂(001)", "about": "Part of a network of reactions for the thermal atomic layer deposition of CuAl2 on itself. The slab was cut from the crystal at rev-vdW-DF2's lattice (a = 6.044, c = 4.870 Å), and is 7.1 Å thick, with its lowest 55% of atoms held and Al outermost. In rev-vdW-DF2 it had the lowest surface energy of 29 endings of 9 low-index faces that aren't polar, each in its smallest cell, at chemical potentials midway between those of the film's equilibria with its two neighbouring solids. In rev-vdW-DF2's tests of this slab with Cl, CO and an adatom, a finer k-mesh than the energies' moved an energy of adsorption by up to 0.07 eV (5.8%), a wider cell (where the site was the same) by 0.02 eV (1.8%), and more held layers by 0.10 eV (8.0%), where the percentages are of those energies' mean size. The film is taken to be this form of the crystal, though it may grow in another, or be amorphous.", "method": "Plane-wave PAW DFT in our DFT code. rev-vdW-DF2 made the structures and vibrations, from starts that learned potentials proposed, and r²SCAN+rVV10, optB88-vdW and RPBE are single points on those structures. optB88-vdW is close kin to rev-vdW-DF2, so their agreement shows little. RPBE has no dispersion, so it binds large fragments too weakly, to the slab and to each other. A star marks what is adsorbed. Energies are electronic, with no zero-point energy unless they say so. PET-MAD ran with D3 dispersion. The slab is Al80Cu30, with its lowest 60 atoms held, in a cell of 1.83 nm² by 27.5 Å, with a dipole correction. Its k-mesh is 2×2 shifted for structures and 3×3 for energies, which are extrapolated from a Gaussian smearing of 0.2 eV. Each energy had a search for lower electronic states. rev-vdW-DF2's also tested for a magnet, and the other methods have spin only where it found one. In a bond or a structure the slab's atoms are marked (s) and the layer's (l), and z is from the slab's highest atom under the layer alone. Atoms count as bonded within 1.22 times the sum of their covalent radii plus 0.1 Å, and hollows of different stacking aren't told apart. Wavenumbers are with the slab held still, so by the reduced mass the stretch of a bond to one of its atoms is too low, by up to about half where that atom is much the lighter. The layer is held still too, so the stretch of a heavy atom's bond to one of its light atoms can be several times too low. The layer's copies are spectators, and whatever the equation names is added to them. Every structure has that same count, which stay whole on the slab but are arranged anew, and its energy is taken against the layer alone, as its own search arranged it, which needn't be the lowest way. What is added can squeeze the spectators into the rest of a small cell, which can cost more than on a wide face at this coverage. Only a metal atom that is added, bare or in a complex, may bond to spectators, and not if one of its ligands is their like. Any other bond to one counts as another species, and so as another step. Whether such a layer would form, or last at a process's temperature, isn't tested here.", "the_layer_alone_in_rev-vdW-DF2": {"copies_by_their_bonds": {"N to 1 Al (×2)": 1}}, "known_errors": ["Against 9 binding energies of H, O and small molecules on Ru, Rh and Ir, derived from measurements, the mean absolute error was 0.33 eV (29% of the mean size) in rev-vdW-DF2, 0.49 (43%) in r²SCAN+rVV10, 0.33 (29%) in optB88-vdW and 0.29 (25%) in RPBE. In rev-vdW-DF2, all of them were too strong. RPBE's error is mostly that of NH₃ and two alkanes, which it binds too weakly or not at all. In rev-vdW-DF2, 7 differences between them of over 0.2 eV (0.61 on average) were 25% off, and 100% had the right sign. So rev-vdW-DF2 missed our pass mark (0.2 eV and 25%, with differences under 50% off and 85% right in sign). Trends between faces are barely tested. No measured case had a halogen, a precursor or a large ligand, or was on Mo or a compound.", "In all 26 whole reactions that were checked against tabulated enthalpies (of metal halides, carbonyls and RuO₄), all four methods put the way from the gaseous precursor to the film too far uphill, by a mean 1.6 to 1.9 eV a molecule (47% to 57% of the mean size). Their spread doesn't show this error, and how it's shared among the steps is unknown.", "That check is of clean faces. Among spectators only two values were checked, water's binding among O on Ru and CO's barrier to burning among O on Rh (with 0.44 of a layer, against the measured 0.5), and the mean absolute error was 0.18 eV (20% of the mean size) in rev-vdW-DF2, 0.33 (37%) in r²SCAN+rVV10, 0.18 (21%) in optB88-vdW and 0.27 (30%) in RPBE. These are too few for a pass.", "A lower arrangement may exist. A fragment that is no step's reactant has seldom had such a start.", "Of 161 random states and tops on covered faces, a search twice as long from another seed found one lower by over 0.1 eV for 29 (18%), by 1.12 eV at most, and only a higher one for 25. It found one for 1 of the 2 that had none.", "In 14 random cases with no spin in the narrower cells, VASP's r²SCAN+rVV10 gave the saddles' heights over their two ends within 0.008 eV of this program's on average (1.0% of their mean size), and 0.04 eV at worst."], "search": "The learned potential PET-MAD relaxed 56 starts, and then 32 changes to the lowest. The starts brought the free molecule down onto the layer or into a hole in it, or took its poses from the clean face, so a lower form may lie behind a barrier. One more lay on top of the layer, with its bonds held until DFT took over. Another learned potential relaxed the lowest again. DFT relaxed 5 of the proposed structures.", "reaction": "AlH3(N(CH3)3)(g) → AlH3(N(CH3)3)*", "its_energy_eV": {"covered": {"rev-vdW-DF2": -1.65, "r²SCAN+rVV10": -1.86, "optB88-vdW": -1.65, "RPBE": -0.86, "range": "1.00 eV, 66% of their mean size (0.21 eV without RPBE)", "signs": "agree"}, "clean": {"rev-vdW-DF2": -1.75, "r²SCAN+rVV10": -2.0, "optB88-vdW": -1.72, "RPBE": -1.04}}, "rise_from_the_clean_face_eV": {"rev-vdW-DF2": 0.09, "r²SCAN+rVV10": 0.14, "optB88-vdW": 0.07, "RPBE": 0.18, "range": "0.11 eV, 92% of their mean size (0.07 eV without RPBE)", "signs": "agree"}, "entrance": "PET-MAD pressed the molecule through the layer onto the slab and lifted it off in several ways, and DFT relaxed only the highest point of the lowest one or two, with the height of its centre held and springs that keep its bonds from stretching far, which can raise it. A point whose layer then moved by over 0.8 Å is passed over, so the easiest way in may be lower. It lay 3.4 Å from the slab, and at -0.47 eV against the free molecule in rev-vdW-DF2. So no clear barrier over the gas was seen, but the potential may hide one further in. The layer moved by up to 0.5 Å in that relaxation, so a point further in may lie higher.", "in_rev-vdW-DF2": {"bonded": "Al to 4 Al and 1 Cu; H to 1 Al (×3)", "bonded_on_the_clean_face": "Al to 4 Al and 1 Cu; H to 1 Al (×3)", "bonds_to_the_slab_Å": {"Al1–Cu(s)": [2.57], "Al1–Al(s)": [2.67, 2.78, 2.8, 2.82], "H15–Al(s)": [1.74], "H16–Al(s)": [1.79], "H17–Al(s)": [1.74]}, "own_bonds_Å": {"Al1–N6": 2.12, "C2–N6": 1.48, "N6–C7": 1.48, "N6–C11": 1.48, "Al1–H15": 1.82, "Al1–H16": 1.78, "Al1–H17": 1.78}, "bader_charge_e": -0.73, "bader_charges_e": {"Al1": 1.79, "C2": 0.28, "N6": -1.11, "C7": 0.29, "C11": 0.29}, "work_function_eV": {"the_layer_alone": 3.4, "with_it": 2.76}, "wavenumbers_cm-1": "44 52 65 118 163 180 233 247 277 290 295 317 412 415 475 526 620 717 795 981 987 1012 1032 1077 1078 1098 1143 1180 1206 1227 1229 1315 1369 1384 1390 1419 1426 1428 1432 1444 1451 1458 2918 2920 2926 3001 3006 3008 3040 3041 3043", "to_the_nearest_spectators_Å": ["H4–H(l) 2.40"], "structure_Å": "Al1 0.00 0.00 1.25; C2 -1.28 1.34 3.56; H3 -2.18 1.33 2.94; H4 -0.67 2.21 3.29; H5 -1.56 1.39 4.63; N6 -0.51 0.10 3.31; C7 -1.34 -1.07 3.67; H8 -1.66 -0.99 4.73; H9 -2.23 -1.10 3.02; H10 -0.77 -1.99 3.52; C11 0.74 0.10 4.11; H12 1.30 -0.82 3.91; H13 1.36 0.96 3.82; H14 0.50 0.17 5.19; H15 0.48 1.75 1.39; H16 1.74 -0.28 1.45; H17 -0.16 -1.77 1.33; Cu(s) 0.14 0.04 -1.31; Al(s) 2.43 0.01 -0.17; Al(s) 0.21 -2.35 -0.27; Al(s) 0.12 2.36 -0.21; Al(s) -2.26 0.13 -0.18; H(l) 1.40 3.41 3.42"}, "notes": ["Some of the clean face's values are from a cell of another width."], "run_times": ["a search for a fragment's layers with the learned potential PET-MAD (245 atoms): 4,345 s on 16 vCPUs (AMD EPYC).", "anneals by molecular dynamics, and relaxations with a learned potential, and not DFT (137 atoms): 123 s on one shared H100.", "relaxations with a learned potential, and not DFT, 2 runs (137 to 154 atoms): 2 to 3 s each on one shared H100.", "rev-vdW-DF2 relaxation of a slab in our DFT code, 11 runs (137 to 154 atoms): 148 to 857 s each on 16 vCPUs (AMD EPYC, Intel Xeon).", "rev-vdW-DF2 single point on a slab in our DFT code, with a search for lower electronic states, 6 runs (137 to 154 atoms): 54 to 761 s each on 16 vCPUs (AMD EPYC, Intel Xeon).", "a search for a fragment's poses with the learned potential PET-MAD (127 atoms): 2,120 s on 16 vCPUs (Intel Xeon).", "a search for a fragment's poses among spectators with the learned potential PET-MAD (154 atoms): 1,404 s on 16 vCPUs (AMD EPYC).", "r²SCAN+rVV10 single point on a slab in our DFT code, with a search for lower electronic states, 4 runs (137 to 154 atoms): 236 to 755 s each on 16 vCPUs (AMD EPYC, Intel Xeon).", "optB88-vdW single point on a slab in our DFT code, with a search for lower electronic states, 4 runs (137 to 154 atoms): 84 to 167 s each on 16 vCPUs (AMD EPYC, Intel Xeon).", "RPBE single point on a slab in our DFT code, with a search for lower electronic states, 4 runs (137 to 154 atoms): 65 to 102 s each on 16 vCPUs (AMD EPYC, Intel Xeon).", "rev-vdW-DF2 force constants of an adsorbate by finite differences in our DFT code, 3 runs (154 atoms): 1,299 to 2,794 s each on 16 vCPUs (Intel Xeon).", "rev-vdW-DF2 relaxation with a molecule's height held in our DFT code, with the learned potential PET-MAD choosing the steps, 2 runs (154 atoms): 639 to 656 s each on 16 vCPUs (AMD EPYC, Intel Xeon)."]}